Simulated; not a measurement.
{"formula": "KTlF4", "space_group": "P3_1", "property": "effective masses", "method": {"name": "r²SCAN without spin–orbit coupling or phonons, as the bare bands' conductivity masses, averaged over each edge's carriers at 300 K", "program": "The DFT code and BoltzTraP2 26.3.1", "known_error": "We have no test on bands as narrow as its holes', whose masses depend strongly on the functional, and whose real carriers often hop as small polarons, while in our tests the electrons' masses of 12 semiconductors were 8% off HSE06's."}, "notes": ["A carrier's mass is the harmonic mean over directions.", "The distance to the next band is the least at one k-point, among the states within 0.1 eV of the edge.", "A density-of-states mass gives the effective density of states at 300 K, and can lie under the conductivity mass where a band isn't parabolic.", "Spin–orbit coupling on its heavy atoms can change the masses markedly.", "Values are capped at 50 mₑ. A heavier mass is only rough, and the interpolation's noise can make it far too light.", "The remaining notes are on the crystal's structure and ground state.", "The gap of a halide in r²SCAN is typically 25 to 35% too narrow, by our tests."], "structure": {"cell": {"a": 8.067, "c": 10.193}, "sites": [["K", "3a", 0.0103, 0.1774, 0], ["K", "3a", 0.4999, 0.1488, 0.9761], ["Tl", "3a", 0.1533, 0.494, 0.6491], ["Tl", "3a", 0.3414, 0.3097, 0.319], ["F", "3a", 0.005, 0.6138, 0.7615], ["F", "3a", 0.0547, 0.1909, 0.2593], ["F", "3a", 0.077, 0.7316, 0.1989], ["F", "3a", 0.1296, 0.639, 0.4607], ["F", "3a", 0.2176, 0.0122, 0.4141], ["F", "3a", 0.2111, 0.6016, 0.9804], ["F", "3a", 0.4635, 0.1418, 0.2284], ["F", "3a", 0.5351, 0.1602, 0.7224]], "relaxed_in": "r²SCAN", "starting_structure": "a calculated one from the Materials Project"}, "values": {"electron_mass_mₑ": 0.59, "electron_masses_by_direction_mₑ": {"in the ab plane": 0.59, "along c": 0.58}, "electron_density_of_states_mass_mₑ": 0.58, "effective_density_of_conduction_states_at_300_K_per_cm3": 1.1e+19, "conduction_bottom_at": "Γ", "distance_to_the_next_conduction_band_eV": 1.18, "hole_mass_mₑ": 48, "hole_masses_by_direction_mₑ": {"in the ab plane": 42, "along c": "over 50"}, "hole_density_of_states_mass_mₑ": 22, "effective_density_of_valence_states_at_300_K_per_cm3": 2.6e+21, "valence_top_at": "M", "distance_to_the_next_valence_band_eV": 0.0}, "ground_state": {"method": "r²SCAN", "program": "dft", "energy_above_hull_meV_per_atom": 0, "magnetic_order": "none"}, "notes_on_the_results": {"notes": ["Holes, whose edge lies at M: 42.1 mₑ in the ab plane and 68 along c, with a harmonic mean of 48.3. Their density-of-states mass, with all bands and valleys, is 22.1 mₑ. At the edge's own wavevector, the next band lies 0.04 eV lower. Among the states within 0.1 eV of the edge, that vertical distance falls to zero."]}, "run_times": {"this_property": ["r²SCAN single point with band energies, 5 runs (36 atoms, 18 k-points): from 15 s (bands at 19 k-points) to 2.8 min (bands at 320 k-points) on 16 vCPUs (AMD EPYC), summing to 7.3 min.", "r²SCAN single point with band energies (36 atoms, 18 k-points, bands at 1 k-point): 26 s on 4 vCPUs (Intel Xeon).", "BoltzTraP2, band interpolation and Boltzmann transport (36 atoms, 17 bands, 143 irreducible k-points): 4 s on 4 vCPUs (Intel Xeon).", "Together these used 2.0 vCPU-hours."]}}